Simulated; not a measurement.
{"formula": "KRaAsS4", "space_group": "P2_1/m", "property": "electric field gradients and quadrupole couplings", "method": {"name": "r²SCAN+rVV10", "program": "dft", "known_error": "In our tests on 74 crystals, 83 quadrupole couplings of various elements lay typically 10% from the measured ones, and within 25% four times in five, though small ones can be far off."}, "notes": ["The gradients are for atoms at rest. Vzz is the tensor's principal value of largest size. A coupling is the size of eQVzz/h, for the isotope's tabulated quadrupole moment Q (Stone, IAEA, INDC(NDS)-0833, 2021). A site's number counts its element's sites in the structure's order.", "We haven't compared a gradient at Ra with measurement, so the known error doesn't cover it.", "The values leave out spin–orbit coupling.", "The remaining notes are on the crystal's structure and ground state.", "Nearly all the compounds of Ra from which the hull is built are copies of like elements' compounds, so a missing competing phase is likelier than usual.", "The gap in r²SCAN+rVV10 is typically 20 to 30% too narrow, by our tests."], "caution": "Some of these results are doubtful; see the notes after them.", "structure": {"cell": {"a": 6.879, "b": 6.834, "c": 9.14, "beta": 106.5}, "sites": [["K", "2e", 0.214, 0.25, 0.4339], ["Ra", "2e", 0.2779, 0.25, 0.9606], ["As", "2e", 0.6878, 0.25, 0.7763], ["S", "2e", 0.8277, 0.25, 0.0259], ["S", "2e", 0.9077, 0.25, 0.6494], ["S", "4f", 0.494, 0.5042, 0.7263]], "relaxed_in": "r²SCAN+rVV10", "starting_structure": "a guess, made by putting other elements into another crystal's structure, with its cell estimated from like compounds, by learned potentials and a fit to DFT's volumes"}, "values": {"sites": {"K": {"Vzz_1e21_V_per_m2": 0.96, "asymmetry": 0.81, "isotope": "39K", "quadrupole_coupling_size_MHz": 1.4, "highest_NQR_line_MHz": 0.775}, "Ra": {"Vzz_1e21_V_per_m2": -13.1, "asymmetry": 0.25}, "As": {"Vzz_1e21_V_per_m2": 3.6, "asymmetry": 0.04, "Vzz_axis": "towards a neighbouring S", "isotope": "75As", "quadrupole_coupling_size_MHz": 27.0, "highest_NQR_line_MHz": 13.5}, "S1": {"Vzz_1e21_V_per_m2": 20.0, "asymmetry": 0.04, "isotope": "33S", "quadrupole_coupling_size_MHz": 33.6, "highest_NQR_line_MHz": 16.8}, "S2": {"Vzz_1e21_V_per_m2": 21.8, "asymmetry": 0.05, "isotope": "33S", "quadrupole_coupling_size_MHz": 36.6, "highest_NQR_line_MHz": 18.3}, "S3": {"Vzz_1e21_V_per_m2": 21.4, "asymmetry": 0.03, "isotope": "33S", "quadrupole_coupling_size_MHz": 35.9, "highest_NQR_line_MHz": 17.9}}}, "ground_state": {"method": "r²SCAN+rVV10", "program": "dft", "energy_above_hull_meV_per_atom": 2, "magnetic_order": "none"}, "notes_on_the_results": {"notes": ["By Löwdin's projections, As's p orbital along the axis of Vzz holds 0.91 electrons, and the two across it 0.92 each on average. These counts move charge from anions to cations, so they compare only between sites with like neighbours, and to about 0.03 electron. In our tests an imbalance of under 0.2 electron followed the gradient poorly.", "Where the asymmetry is near 1, Vzz's sign and axis say little."]}, "run_times": {"this_property": ["r²SCAN+rVV10 single point with electric field gradients (14 atoms, 96 k-points): 12 s on 16 vCPUs (Intel Xeon).", "r²SCAN+rVV10 single point (14 atoms, 96 k-points): 29 s on 16 vCPUs (Intel Xeon).", "Together these used 11 vCPU-minutes."]}}